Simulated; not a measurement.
{"fragment": "SiH3SiH2SiH2", "formula": "Si3H7", "covered_by": "Co*, 24 in the cell, or 20.5 a nm²", "face": "CoSi(100)", "about": "Part of a network of reactions for the thermal atomic layer deposition of CoSi on itself. The slab was cut from the crystal at rev-vdW-DF2's lattice (a = 4.419 Å), and is 7.5 Å thick, with its lowest 50% of atoms held and Co and Si outermost. In rev-vdW-DF2 it had the lowest surface energy, by only 1 to 3%, of 29 endings of 6 low-index faces that aren't polar, each in its smallest cell, at chemical potentials midway between those of the film's equilibria with its two neighbouring solids. In rev-vdW-DF2's tests of this slab with Cl, CO and an adatom, a finer k-mesh than the energies' moved an energy of adsorption by up to 0.008 eV (0.5%), a wider cell (where the site was the same) by 0.005 eV (0.3%), and more held layers by 0.01 eV (0.7%), where the percentages are of those energies' mean size. The clean slab has no moment in rev-vdW-DF2, but r²SCAN+rVV10 has a magnetic state that is 20 meV an atom lower, which isn't used.", "method": "Plane-wave PAW DFT in our DFT code. rev-vdW-DF2 made the structures and vibrations, from starts that learned potentials proposed, and r²SCAN+rVV10, optB88-vdW and RPBE are single points on those structures. optB88-vdW is close kin to rev-vdW-DF2, so their agreement shows little. RPBE has no dispersion, so it binds large fragments too weakly, to the slab and to each other. A star marks what is adsorbed. Energies are electronic, with no zero-point energy unless they say so. PET-MAD ran with D3 dispersion. The slab is Co48Si48, with its lowest 48 atoms held, in a cell of 1.17 nm² by 27.5 Å, with a dipole correction. Its k-mesh is 2×2 shifted for structures and 3×3 for energies, which are extrapolated from a Gaussian smearing of 0.2 eV. Each energy had a search for lower electronic states. rev-vdW-DF2's also tested for a magnet, and the other methods have spin only where it found one. In a bond or a structure the slab's atoms are marked (s) and the layer's (l), and z is from the slab's highest atom under the layer alone. Atoms count as bonded within 1.22 times the sum of their covalent radii plus 0.1 Å, and hollows of different stacking aren't told apart. The layer serves as the surface. Its atoms stay near their places in the lowest arrangement found in which all touch the slab, and none of the slab's moves by over about 1.8 Å. Each energy is taken against that layer alone. Whatever the equation names is added to the whole layer. Whether such a layer would form, or last at a process's temperature, isn't tested here.", "the_layer_alone_in_rev-vdW-DF2": {"copies_by_their_bonds": {"Co to 1 Co and 1 Si": 12, "Co to 2 Co and 3 Si": 6, "Co to 3 Co and 2 Si": 6}, "contacts_of_bonding_length_between_copies": {"Co–Co": 72}}, "known_errors": ["Against 9 binding energies of H, O and small molecules on Ru, Rh and Ir, derived from measurements, the mean absolute error was 0.33 eV (29% of the mean size) in rev-vdW-DF2, 0.49 (43%) in r²SCAN+rVV10, 0.33 (29%) in optB88-vdW and 0.29 (25%) in RPBE. In rev-vdW-DF2, all of them were too strong. RPBE's error is mostly that of NH₃ and two alkanes, which it binds too weakly or not at all. In rev-vdW-DF2, 7 differences between them of over 0.2 eV (0.61 on average) were 25% off, and 100% had the right sign. So rev-vdW-DF2 missed our pass mark (0.2 eV and 25%, with differences under 50% off and 85% right in sign). Trends between faces are barely tested. No measured case had a halogen, a precursor or a large ligand, or was on Mo or a compound.", "That check is of clean faces. Among spectators only two values were checked, water's binding among O on Ru and CO's barrier to burning among O on Rh (with 0.44 of a layer, against the measured 0.5), and the mean absolute error was 0.18 eV (20% of the mean size) in rev-vdW-DF2, 0.33 (37%) in r²SCAN+rVV10, 0.18 (21%) in optB88-vdW and 0.27 (30%) in RPBE. These are too few for a pass.", "A lower arrangement may exist. A fragment that is no step's reactant has seldom had such a start.", "Of 161 random states and tops on covered faces, a search twice as long from another seed found one lower by over 0.1 eV for 29 (18%), by 1.12 eV at most, and only a higher one for 25. It found one for 1 of the 2 that had none.", "In 14 random cases with no spin in the narrower cells, VASP's r²SCAN+rVV10 gave the saddles' heights over their two ends within 0.008 eV of this program's on average (1.0% of their mean size), and 0.04 eV at worst."], "search": "The learned potential PET-MAD relaxed 112 starts. Another learned potential relaxed the lowest again, with more starts. DFT relaxed 4 of the proposed structures.", "outcome": "No minimum was found in which it and the layer both stay whole. In rev-vdW-DF2 the lowest of the starts that broke gave SiH2* + SiHSi* + 4 H*.", "run_times": ["a search for a fragment's layers with the learned potential PET-MAD (124 atoms): 4,373 s on 16 vCPUs (AMD EPYC).", "anneals by molecular dynamics, and relaxations with a learned potential, and not DFT (120 atoms): 119 s on one shared H100.", "relaxations with a learned potential, and not DFT, 2 runs (120 to 130 atoms): 2 to 23 s each on one shared H100.", "rev-vdW-DF2 relaxation of a slab in our DFT code, 8 runs (120 to 130 atoms): 285 to 1,818 s each on 16 vCPUs (AMD EPYC, Intel Xeon).", "rev-vdW-DF2 single point on a slab in our DFT code, with a search for lower electronic states, 2 runs (120 atoms): 258 to 279 s each on 32 vCPUs (AMD EPYC).", "a search for a fragment's poses with the learned potential PET-MAD (130 atoms): 1,165 s on 16 vCPUs (AMD EPYC).", "r²SCAN+rVV10 single point on a slab in our DFT code, with a search for lower electronic states (120 atoms): 289 s on 16 vCPUs (AMD EPYC).", "rev-vdW-DF2 single point on a slab in our DFT code, with a search for lower electronic states, 2 runs (120 atoms): 103 to 682 s each on 16 vCPUs (AMD EPYC, Intel Xeon).", "optB88-vdW single point on a slab in our DFT code, with a search for lower electronic states (120 atoms): 281 s on 32 vCPUs (AMD EPYC).", "RPBE single point on a slab in our DFT code, with a search for lower electronic states (120 atoms): 314 s on 32 vCPUs (AMD EPYC)."]}